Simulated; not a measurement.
{"formula": "InTaO4", "space_group": "P2/c", "property": "point defect", "of": {"defect": "W on Ta's site"}, "method": {"name": "HSE06 supercell at one k-point, with the atoms held where r²SCAN left them after a search in PBEsol, and corrected for its size", "program": "VASP 6.6.1, with our DFT code for the band gap and the permittivities, and pydefect 0.10.1 for the correction", "known_error": "Twenty donors' levels were 0.13 eV from measured ones on average, but the eight deeper than 0.1 eV were 0.3 off and the worst 1.2."}, "notes": ["Charges from +1 to −3 were calculated, in a supercell of 96 atoms whose images lie 11.3 Å apart. There, at one mean-value k-point, away from Γ, VASP relaxed 19 defect structures with PBEsol, and then, with r²SCAN, the best at each charge that the defect held. A relaxation stops, often at its first step in the second functional, once it is predicted to gain under 4 meV more in the first or 8 meV in the second, and that gain is counted. One that runs out of steps may have up to 50 meV left. The size correction (after Kumagai and Oba) uses a static permittivity of 15 to 21 by axis.", "Each charge's spin was chosen in PBEsol, at a k-point that splits degenerate levels, so a higher one may be the true one. Only the nearest neighbours are listed, so longer bonds may be left out.", "In such a compound of Ta, HSE06's gap may be too wide as well as too narrow, and the levels' depths err with it.", "The remaining notes are on the crystal's structure and ground state.", "In a wide-gap oxide of Ti, V, Nb, Ta, Mo or W, the gap in r²SCAN is typically 0 to 15% below the measured edge of absorption, by our tests."], "caution": "Some of these results are doubtful; see the notes after them.", "structure": {"cell": {"a": 4.842, "b": 5.799, "c": 5.168, "beta": 91.31}, "sites": [["In", "2e", 0, 0.1771, 0.25], ["Ta", "2f", 0.5, 0.6732, 0.25], ["O", "4g", 0.2404, 0.1202, 0.5993], ["O", "4g", 0.2856, 0.397, 0.0633]], "relaxed_in": "r²SCAN", "starting_structure": "a measured one from the Crystallography Open Database"}, "values": {"host_band_gap_eV": 5.3, "stable_charges": [1, 0, -1, -2], "transition_levels": [{"charges": "+1/0", "above_valence_band_eV": 3.89, "below_conduction_band_eV": 1.41}, {"charges": "0/-1", "above_valence_band_eV": 4.52, "below_conduction_band_eV": 0.78}, {"charges": "-1/-2", "above_valence_band_eV": 5.26, "below_conduction_band_eV": 0.04}]}, "ground_state": {"method": "r²SCAN", "program": "our DFT code", "energy_above_hull_meV_per_atom": 0, "magnetic_order": "none"}, "notes_on_the_results": {"notes": ["VASP then ran HSE06 on five of the defect's structures and on the perfect cell, with the atoms held. Those are the states that were stable in r²SCAN or might become so, and the hybrid hasn't tested any other charge. The valence-band top is the perfect cell's highest level, moved by r²SCAN's step from its k-point to the true top, and the gap of 5.3 eV is HSE06's by our DFT code. These values leave out spin–orbit coupling, which hardly changes the ground state's gap.", "As the Fermi level rises through the gap, the defect's charge goes from +1 to 0, then −1, then −2. (+1/0) lies 3.89 eV above the valence-band top and 1.41 eV below the conduction-band bottom. (0/−1) lies 4.52 eV above the valence-band top and 0.78 eV below the conduction-band bottom. (−1/−2) lies 5.26 eV above the valence-band top and 0.04 eV below the conduction-band bottom.", "Counting from the valence-band top, the study from r²SCAN's energies, in the same gap, has (+1/0) at 4.05 eV; (0/−1) at 4.58 eV; (−1/−2) at 5.21 eV.", "At a charge of +1, it has 6 O at 1.82 to 2.07 Å, where Ta had 6 O at 1.89 to 2.13 Å. At a charge of 0, with one unpaired electron and 87% of the atoms' spin on one W, it has 6 O at 1.89 to 2.11 Å, where Ta had 6 O at 1.89 to 2.13 Å. At a charge of −1, with two unpaired electrons and 86% of the atoms' spin on one W, it has 6 O at 1.93 to 2.12 Å, where Ta had 6 O at 1.89 to 2.13 Å. At a charge of −2, with one unpaired electron and 80% of the atoms' spin on one W, it has 6 O at 1.91 to 2.13 Å, where Ta had 6 O at 1.89 to 2.13 Å, and lies 0.3 Å off the site.", "At a charge of −3, HSE06 leaves a force of 0.8 eV/Å, net of any in the perfect cell, on an atom of a localised state that misses being stable by 0.41 eV, so that state might gain up to some tenths of an eV by relaxing.", "Where W has a partly filled d or f shell, its levels are less sure, since its structures and spins are r²SCAN's, and a hybrid too can misplace such a shell. That near the conduction-band bottom, and at so high a charge, (−1/−2) may not lie in the gap at all, given the error of the correction for the cell's size."]}, "run_times": {"this_property": ["Our DFT code, r²SCAN single point (12 atoms, 72 k-points): 6 s on 4 vCPUs (AMD EPYC 9R45).", "Our DFT code, HSE06 single point with band energies (12 atoms, 36 k-points, bands at 8 k-points): 49 s on 16 vCPUs (AMD EPYC).", "Our DFT code, r²SCAN single point with band energies (12 atoms, 128 k-points, bands at 4 k-points): 11 s on 4 vCPUs (AMD EPYC).", "Our DFT code, r²SCAN DFPT Γ-point phonons, permittivity and Born charges with their ground state (12 atoms, 72 k-points, further k-points of its own for the field's response): 18 s on 16 vCPUs (AMD EPYC).", "pydefect, finite-size charge corrections, 25 runs: 2 to 3 s each on 4 vCPUs (AMD EPYC), summing to 60 s.", "Its runs, timed or not, include those on the perfect crystal, and the semilocal search for the defect's structures."]}}